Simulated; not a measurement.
{"formula": "TiTeSe4", "space_group": "Imma", "property": "Seebeck coefficient against doping and temperature", "of": {"carriers": "electrons"}, "method": {"name": "Boltzmann equation at a constant relaxation time, on HSE06's bands with spin–orbit coupling, as our own script fitted them to its levels and r²SCAN's", "program": "The DFT code and BoltzTraP2 26.3.1", "known_error": "In our tests on 16 doped crystals with gaps under 1 eV in r²SCAN, it missed 66 measured coefficients by 20 μV/K in the median, and nine in ten by under 70."}, "notes": ["BoltzTraP2 interpolated the bands from 336 k-points that symmetry leaves distinct, and misses further points near the edges by about 5 meV.", "The undoped values hang on the gap, and the coefficient above all on the assumption that electrons and holes have the same relaxation time. At 300 K they hold only for a perfect crystal, since a real one's defects can outnumber so few carriers.", "Each mass is that of one parabolic band with as many electrons and the same conductivity or Seebeck coefficient. Those are of the electrons alone, and count the undoped crystal's own among them.", "The values without an axis are for grains of all orientations side by side.", "While one sign of carrier conducts, the coefficient depends on how the relaxation time changes with energy, and not on its length. The second set of values has scattering in proportion to the density of states, which in doped crystals missed measurements by more, nearly always falling short, and sometimes had the wrong sign.", "Doping only moves the Fermi level in the static crystal's bands, which is crude at 10²¹ per cm³. Phonon drag and polarons are left out, and whether the crystal can be so doped or so heated isn't calculated."], "caution": "Some of these results are doubtful; see the notes after them.", "values": {"net_doping_per_cm3": [1e+18, 1e+19, 1e+20, 1e+21], "seebeck_coefficient_microvolt_per_K": {"300 K": [-510, -320, -168, -79], "600 K": [-377, -470, -287, -133], "900 K": [119, -225, -346, -172]}, "seebeck_coefficient_with_scattering_by_density_of_states_microvolt_per_K": {"300 K": [-380, -193, -60, 19], "600 K": [356, -254, -154, -24], "900 K": [233, 266, -116, -69]}, "seebeck_coefficient_by_axis_microvolt_per_K": {"a": {"300 K": [-547, -353, -184, -72], "600 K": [-515, -482, -292, -128], "900 K": [-46, -363, -350, -170]}, "b": {"300 K": [-474, -284, -137, -77], "600 K": [-436, -444, -263, -128], "900 K": [87, -262, -333, -166]}, "c": {"300 K": [-491, -303, -172, -104], "600 K": [-58, -477, -307, -152], "900 K": [257, 20, -351, -186]}}, "conductivity_over_relaxation_time_1e18_per_ohm_m_s": {"300 K": [0.072, 0.7, 6.0, 37], "600 K": [0.06, 0.42, 3.9, 28], "900 K": [0.49, 0.47, 2.7, 22]}, "conductivity_over_relaxation_time_by_axis_1e18_per_ohm_m_s": {"a": {"300 K": [0.097, 0.98, 9.8, 66], "600 K": [0.086, 0.69, 6.6, 48], "900 K": [0.49, 0.65, 4.6, 37]}, "b": {"300 K": [0.082, 0.78, 5.6, 25], "600 K": [0.048, 0.36, 3.2, 20], "900 K": [0.32, 0.34, 2.1, 16]}, "c": {"300 K": [0.036, 0.34, 2.6, 20], "600 K": [0.046, 0.21, 2.0, 16], "900 K": [0.66, 0.41, 1.5, 13]}}, "undoped_seebeck_coefficient_microvolt_per_K": {"300 K": 313, "600 K": 190, "900 K": 153}, "undoped_seebeck_coefficient_with_scattering_by_density_of_states_microvolt_per_K": {"300 K": 743, "600 K": 360, "900 K": 224}, "undoped_seebeck_coefficient_by_axis_microvolt_per_K": {"a": {"300 K": 55, "600 K": 5, "900 K": 3}, "b": {"300 K": 24, "600 K": 100, "900 K": 128}, "c": {"300 K": 654, "600 K": 359, "900 K": 268}}, "undoped_conductivity_over_relaxation_time_1e18_per_ohm_m_s": {"300 K": 0.00022, "600 K": 0.061, "900 K": 0.53}, "undoped_conductivity_over_relaxation_time_by_axis_1e18_per_ohm_m_s": {"a": {"300 K": 0.0002, "600 K": 0.059, "900 K": 0.51}, "b": {"300 K": 0.00016, "600 K": 0.039, "900 K": 0.33}, "c": {"300 K": 0.00029, "600 K": 0.086, "900 K": 0.73}}, "undoped_carriers_of_each_sign_per_cm3": {"300 K": 800000000000000.0, "600 K": 3.1e+17, "900 K": 3.8e+18}, "fermi_level_above_the_conduction_band_bottom_eV": {"300 K": [-0.08, -0.01, 0.06, 0.18], "600 K": [-0.25, -0.13, -0.01, 0.14], "900 K": [-0.35, -0.28, -0.11, 0.09]}, "conductivity_mass_in_electron_masses": {"300 K": [0.39, 0.4, 0.47, 0.76], "600 K": [0.67, 0.67, 0.71, 1.0], "900 K": [1.0, 1.0, 1.0, 1.3]}, "seebeck_mass_in_electron_masses": {"300 K": [1.1, 1.2, 1.6, 2.7], "600 K": [2.0, 2.0, 2.1, 2.6], "900 K": [2.3, 2.4, 2.4, 2.5]}, "highest_power_factor_over_relaxation_time_1e10_W_per_m_K2_s": {"300 K": 25, "600 K": 51, "900 K": 66}, "doping_at_that_power_factor_per_cm3": {"300 K": 6e+20, "600 K": 7e+20, "900 K": 9e+20}, "seebeck_coefficient_at_that_power_factor_microvolt_per_K": {"300 K": -97, "600 K": -156, "900 K": -177}, "with_a_coefficient_of_at_least_100_microvolt_per_K": {"highest_power_factor_over_relaxation_time_1e10_W_per_m_K2_s": {"300 K": 24}, "doping_at_that_power_factor_per_cm3": {"300 K": 5e+20}, "seebeck_coefficient_at_that_power_factor_microvolt_per_K": {"300 K": -101}}, "gap_of_these_bands_eV": 0.45}, "structure": {"cell": {"a": 7.315, "b": 7.739, "c": 10.918}, "sites": [["Ti", "4c", 0.25, 0.25, 0.25], ["Te", "4a", 0, 0, 0], ["Se", "8h", 0, 0.0144, 0.2514], ["Se", "8i", 0.2292, 0.25, 0.4861]], "relaxed_in": "r²SCAN+rVV10", "starting_structure": "a calculated one from the Alexandria database"}, "ground_state": {"method": "r²SCAN+rVV10", "program": "dft", "energy_above_hull_meV_per_atom": 25, "magnetic_order": "none"}, "notes_on_the_results": {"notes": ["The bands are r²SCAN's, corrected by a fit to HSE06's own levels at 48 k-points. Near the edges the fit misses a point that is left out of it by about 9 meV, on average.", "The bands have a gap of 0.45 eV, against a gap of 0.16 eV in r²SCAN with spin–orbit coupling.", "Within 0.3 eV of their bottom, the conduction bands have minima at the zone-boundary point k = (0.5, 0, 0.5) (2 valleys), at Γ (one valley, 0.03 eV higher), at the zone-boundary point k = (0, 0.5, 0.5) (2 valleys, 0.12 eV higher), at the zone-boundary point k = (0, 0, 1) (one valley, 0.15 eV higher) and further off at other points. Here k is in the reciprocal axes of the conventional cell. Near the conduction band's bottom the fit misses one of HSE06's own levels by 43 meV, so a valley there may be only the fit's, and the electrons' masses and coefficients may be well off. Valleys with a barrier of under 15 meV between them count as one.", "The undoped crystal's own electrons and holes change the coefficient by 10 μV/K or more up to 10¹⁸ per cm³ at 600 K and up to 10¹⁹ at 900 K, and the second set's often at heavier doping and lower temperature too. Those values, of which some even have their sign reversed, hang on the gap, and on giving electrons and holes the same relaxation time.", "The highest power factor is sought among the dopings of 10¹⁷ to 10²¹ per cm³ that give the coefficient the carriers' own sign, and leave the Fermi level within 0.5 eV of the gap. At 300 K its coefficient is under 100 μV/K in size, so the carriers' own conduction of heat would leave a poor thermoelectric.", "The remaining notes are on the crystal's structure and ground state.", "In r²SCAN+rVV10, a gap as narrow as this crystal's is often half the real one, or less."]}, "run_times": {"this_property": ["r²SCAN single point, 2 runs (12 atoms): 15 s (45 k-points) and 22 s (5×5×5 k-mesh) on 4 vCPUs (AMD EPYC).", "r²SCAN single point with band energies (12 atoms, 72 k-points, bands at 73 k-points): 12 s on 16 vCPUs (AMD EPYC).", "r²SCAN single point with band energies, 2 runs (12 atoms, 72 k-points): 17 s (bands at 4 k-points) and 19 s (bands at 8 k-points) on 4 vCPUs (AMD EPYC).", "r²SCAN+SOC single point with band energies, 9 runs (12 atoms, 72 k-points): from 12 s (bands at 27 k-points) to 70 s (bands at 71 k-points) on 16 vCPUs, summing to 5.5 min.", "Gaussian-process model of a hybrid's correction to the bands, 4 runs: 2 s each on 4 vCPUs (AMD EPYC), summing to 8 s.", "HSE06+SOC single point with band energies, 6 runs (12 atoms, 16 k-points, light settings): from 48 s to 1.9 min (both of those: bands at 6 k-points) on 32 vCPUs, summing to 6.8 min.", "BoltzTraP2, band interpolation and Boltzmann transport (12 atoms, 10 bands, 336 irreducible k-points): 9 s on 4 vCPUs (AMD EPYC).", "BoltzTraP2, band interpolation and search for valleys (12 atoms, 10 bands, 336 irreducible k-points): 9 s on 4 vCPUs (AMD EPYC).", "Together these used 5.3 vCPU-hours."]}}